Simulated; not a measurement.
{"formula": "AgXeF9", "space_group": "I4/m", "property": "electric field gradients and quadrupole couplings", "method": {"name": "r²SCAN+rVV10", "program": "dft", "known_error": "In our tests on 74 crystals, 83 quadrupole couplings of various elements lay typically 10% from the measured ones, and within 25% four times in five, though small ones can be far off."}, "notes": ["The gradients are for atoms at rest. Vzz is the tensor's principal value of largest size. A coupling is the size of eQVzz/h, for the isotope's tabulated quadrupole moment Q (Stone, IAEA, INDC(NDS)-0833, 2021). A site's number counts its element's sites in the structure's order.", "Spin–orbit coupling is left out, which can move the gradients at and beside Xe. In our tests it moved some heavy elements' by next to nothing, and Bi's in Bi₂Se₃ by over half.", "The remaining notes are on the crystal's structure and ground state.", "r²SCAN+rVV10 puts Cu's and Ag's filled d levels too high, so such a compound's gap is typically 1 to 2 eV too narrow, and can close."], "structure": {"cell": {"a": 5.499, "c": 20.096}, "sites": [["Ag", "4c", 0, 0.5, 0], ["Xe", "4e", 0, 0, 0.1545], ["F", "4e", 0, 0, 0.2467], ["F", "16i", 0.137, 0.3035, 0.1743], ["F", "16i", 0.1616, 0.6963, 0.0657]], "relaxed_in": "r²SCAN+rVV10", "starting_structure": "a calculated one from the Materials Project"}, "values": {"sites": {"Ag": {"Vzz_1e21_V_per_m2": -21.7, "asymmetry": 0.13}, "Xe": {"Vzz_1e21_V_per_m2": -50.4, "asymmetry": 0.0, "Vzz_axis": "along c (towards a neighbouring F)", "isotope": "131Xe", "quadrupole_coupling_size_MHz": 139, "highest_NQR_line_MHz": 69.4}, "F1": {"Vzz_1e21_V_per_m2": 29.9, "asymmetry": 0.0}, "F2": {"Vzz_1e21_V_per_m2": 24.2, "asymmetry": 0.11}, "F3": {"Vzz_1e21_V_per_m2": 20.7, "asymmetry": 0.22}}}, "ground_state": {"method": "r²SCAN+rVV10", "program": "dft", "energy_above_hull_meV_per_atom": 0, "magnetic_order": "none"}, "notes_on_the_results": {"notes": ["By Löwdin's projections, Xe's p orbital along the axis of Vzz holds 1.10 electrons, and the two across it 0.87 each on average. These counts move charge from anions to cations, so they compare only between sites with like neighbours, and to about 0.03 electron. In our tests such counts followed large changes of a gradient, but not always those of about 10%."]}, "run_times": {"this_property": ["r²SCAN+rVV10 single point with electric field gradients (22 atoms, 128 k-points): 14 s on 16 vCPUs (AMD EPYC).", "r²SCAN+rVV10 single point (22 atoms, 128 k-points): 29 s on 16 vCPUs (AMD EPYC).", "Together these used 11 vCPU-minutes."]}}